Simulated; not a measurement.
{"formula": "Ca11AlBi9", "space_group": "Iba2", "property": "orbital make-up of the electronic states", "method": {"name": "r²SCAN+rVV10, with Löwdin's projections of the states", "program": "our DFT code", "known_error": "In our tests on 61 crystals, our DFT code and VASP agreed within 0.05 eV on a centre and 1 point on a share nine times in ten, but another choice of orbitals often changes a share by 10 to 60% of itself, and typically moves a centre by 0.1 eV, or by 0.3 for an early metal's d and 0.7 for a metal's p."}, "notes": ["Our DFT code projects the states on free atoms' orbitals, made orthogonal by Löwdin's method, and our own script averages over energy, so counts and shares are approximate.", "A shell's centre is the mean energy of the middle 80% of its filled states, over all its element's atoms, and its marks are the means around their 10% and 90% points. Its count includes its share of the bonds, so a formally empty shell has one too.", "Energies are from the valence-band top, and states are counted down to −17 eV. A shell may have gaps between its marks, so its centre is a mean and needn't be a level. Weight in a distant band can pull a mark far out, and the centre too.", "The shares of the highest filled and the lowest empty state are means over any states that are degenerate with them. Those within 0.3 eV can differ, since a flatter band nearby can outweigh that state.", "The rest of the states lies in shells that aren't named, such as most elements' outer s, or in no orbital, as between the atoms. At the lowest empty state it is so large that the named shells are a poor description. Most metals' empty p shells aren't projected on, so their neighbours' counts and shares take in part of that weight.", "The empty d shell of Ca is projected on for the shares, and not for the counts.", "The d shell of Ca is wide enough to take in part of the neighbours' states, so its weight in the filled states can be too high.", "These states are calculated without spin–orbit coupling, which would split Bi 6p, and could mix or swap the make-up of the band edges.", "The remaining notes are on the crystal's structure and ground state.", "The ground state's band edges weren't searched for again with spin–orbit coupling, so its gap with that may be too wide. The ground state's two gaps alone don't show whether spin–orbit coupling has inverted the bands.", "Without spin–orbit coupling, the gap in r²SCAN+rVV10 of a compound of Pb, Bi or Po can be far wider than the real one, as it is in PbTe and Bi₂Te₃.", "With spin–orbit coupling a gap in r²SCAN+rVV10 is usually too narrow, unless the bands are inverted, so it needn't be nearer the real one than the gap without."], "structure": {"cell": {"a": 11.984, "b": 12.677, "c": 17.09}, "sites": [["Ca", "4a", 0, 0, 0], ["Ca", "8c", 0.0724, 0.2765, 0.02], ["Ca", "8c", 0.0912, 0.2717, 0.3403], ["Ca", "8c", 0.1593, 0.1734, 0.681], ["Ca", "8c", 0.1812, 0.4479, 0.5535], ["Ca", "8c", 0.1816, 0.4432, 0.8069], ["Al", "4a", 0, 0, 0.2843], ["Bi", "4b", 0, 0.5, 0.4289], ["Bi", "8c", 0.0378, 0.386, 0.1829], ["Bi", "8c", 0.1317, 0.1143, 0.177], ["Bi", "8c", 0.1458, 0.1369, 0.8682], ["Bi", "8c", 0.1766, 0.178, 0.4993]], "relaxed_in": "r²SCAN+rVV10", "starting_structure": "a guess, made by putting other elements into another crystal's structure, and relaxing or resizing it with learned potentials"}, "values": {"filled_shells": {"Al 3p": {"electrons_per_atom": 2.1, "centre_eV": null, "lower_mark_eV": null, "upper_mark_eV": -1.0}, "Bi 6s": {"electrons_per_atom": 1.8, "centre_eV": -10.42, "lower_mark_eV": -11.2, "upper_mark_eV": -8.3}, "Bi 6p": {"electrons_per_atom": 4.6, "centre_eV": -1.84, "lower_mark_eV": -3.5, "upper_mark_eV": -0.7}}, "shares_within_0.3_eV_of_the_valence_band_top_percent": {"Bi 6p": 72, "Ca 3d": 20, "Bi 6s": 2, "Al 3p": 2, "the rest": 4}, "shares_within_0.3_eV_of_the_conduction_band_bottom_percent": {"Ca 3d": 54, "Bi 6p": 14, "Al 3p": 5, "Bi 6s": 3, "the rest": 24}, "shares_of_the_highest_filled_state_percent": {"Bi 6p": 70, "Ca 3d": 23, "Bi 6s": 2, "Al 3p": 2, "the rest": 4}, "shares_of_the_lowest_empty_state_percent": {"Ca 3d": 30, "Bi 6s": 21, "Bi 6p": 5, "Al 3p": 1, "the rest": 43}}, "ground_state": {"method": "r²SCAN+rVV10", "program": "our DFT code", "energy_above_hull_meV_per_atom": 0, "magnetic_order": "none"}, "notes_on_the_results": {"notes": ["Part of Al 3p lies far down, among the s bands, which pull its lower mark down to −10.6 eV, and can pull its centre too, which comes out at −3.85 eV, so neither is given as a value."]}, "run_times": {"this_property": ["Our DFT code, r²SCAN+rVV10 single point with density of states, 2 runs (42 atoms, 3×3×3 k-mesh, 6×6×6 k-mesh for the density of states): 15 to 18 min each on 16 vCPUs (Intel Xeon).", "Of these, the runs added for the analysis of the shells (methods run: r²SCAN+rVV10) used 4.8 vCPU-hours.", "Of these, the runs added for the analysis of the band edges (methods run: r²SCAN+rVV10) used 4.1 vCPU-hours.", "A calculation may also rest on runs that weren't added for it."]}}